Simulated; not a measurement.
{"formula": "BiGeTe3", "space_group": "P-31m", "property": "point defect", "of": {"defect": "Ge vacancy"}, "method": {"name": "HSE06 supercell at one k-point, with the atoms held where r²SCAN+rVV10 left them after a search in PBEsol, and corrected for its size", "program": "VASP 6.6.1, with our DFT code for the band gap and the permittivities, and pydefect 0.10.1 for the correction"}, "notes": ["The remaining notes are on the crystal's structure and ground state.", "Without spin–orbit coupling, the gap in r²SCAN+rVV10 of a compound of Pb, Bi or Po can be far wider than the real one, as it is in PbTe and Bi₂Te₃.", "With spin–orbit coupling a gap in r²SCAN+rVV10 is usually too narrow, so it needn't be nearer the real one than the gap without."], "caution": "Some of these results are doubtful; see the notes after them.", "structure": {"cell": {"a": 7.359, "c": 7.258}, "sites": [["Bi", "2c", "1/3", "2/3", 0], ["Ge", "2e", 0, 0, 0.1661], ["Te", "6k", 0.3349, 0, 0.277]], "relaxed_in": "r²SCAN+rVV10", "starting_structure": "a calculated one, made by putting other elements into a structure from the Materials Project or the Crystallography Open Database and relaxing it with the learned potential PET-OMat"}, "values": {"host_band_gap_eV": 0.75}, "ground_state": {"method": "r²SCAN+rVV10", "program": "our DFT code", "energy_above_hull_meV_per_atom": 0, "magnetic_order": "none"}, "notes_on_the_results": {"notes": ["Charges from +2 to −4 were calculated, in a supercell of 50 atoms whose images lie 10.3 Å apart. There, at one mean-value k-point, away from Γ, VASP relaxed 24 defect structures with PBEsol, and then, with r²SCAN+rVV10, the best at each charge that the defect held. A relaxation stops, often at its first step in the second functional, once it is predicted to gain under 4 meV more in the first or 8 meV in the second, and that gain is counted. One that runs out of steps may have up to 50 meV left. The size correction (after Kumagai and Oba) uses a static permittivity of 11 to 36 by axis, from our DFT code's perturbation theory with r²SCAN. That functional gives this crystal a direct gap of only 0.54 eV, so the permittivity is a rough one, from a coarse k-mesh that avoids the points of high symmetry.", "VASP then ran HSE06 on five of the defect's structures and on the perfect cell, with the atoms held. Those are the states that were stable in r²SCAN or might become so, and the hybrid hasn't tested any other charge. The valence-band top is the perfect cell's highest level, moved by r²SCAN's step from its k-point to the true top, and the gap of 0.7 eV is HSE06's by our DFT code. Spin–orbit coupling is left out, and may narrow that gap by up to about 1 eV.", "As the Fermi level rises through the gap, the defect's charge seems to go from +2 to 0, then −2, then −4. (+2/0) isn't settled, and came out 0.16 eV above the valence-band top and 0.59 eV below the conduction-band bottom. It takes more than one electron at once, but there the charge +1 lies 0.08 eV higher, so near that a negative U isn't shown. (0/−2) isn't settled: at a charge of −1, its hole might trap itself in so polar a crystal, and no distortion that would trap it was calculated. Whatever that state's energy, the charges 0 and −2 cross 0.32 eV above the valence-band top and 0.43 eV below the conduction-band bottom. The charge of 0 may not be stable at all, since the state at a charge of −1 may lie lower. (−2/−4) isn't settled: at a charge of −3, its hole might trap itself in so polar a crystal, and no distortion that would trap it was calculated. Whatever that state's energy, the charges −2 and −4 cross 0.62 eV above the valence-band top and 0.13 eV below the conduction-band bottom. The charge of −2 may not be stable at all, since the state at a charge of −3 may lie lower.", "Counting from the valence-band top, the study from r²SCAN+rVV10's energies, in the same gap, has (+2/0) at 0.05 eV; (0/−2) unsettled at 0.18 eV; (−2/−4) unsettled at 0.58 eV. Not all of that study's levels are settled.", "At a charge of 0, one Te atom nearby moves 1.6 Å towards the site, and then has 1 Ge at 2.65 Å and 1 Te at 2.80 Å. At a charge of −2, one Ge atom nearby moves 1.2 Å, to lie between two empty sites, and then has 6 Te at 2.77 to 2.90 Å. At a charge of +2, one Te atom nearby moves 2.3 Å, into the empty site, and then has 1 Ge at 2.67 Å and 2 Te at 2.79 to 2.86 Å. At a charge of −4, one Ge atom nearby moves 1.2 Å, to lie between two empty sites, and then has 6 Te at 2.98 Å.", "That near the valence-band top, and at so high a charge, (+2/0) may not lie in the gap at all, given the error of the correction for the cell's size.", "At a charge of +2 it has in effect become Te on Ge's site beside a vacancy of Te. No barrier to that change was calculated, so a plain vacancy may persist, with other levels. Only the nearest neighbours are listed, so longer bonds may be left out.", "The study in r²SCAN has these doubts, which the hybrid hasn't tested. Two or more of the vacancy's holes can bond the anions around it in many ways, and the search began from few of those. In our tests on cations' vacancies a wider one lowered some states by over 1 eV, and changed the stable charges of 25 of 38, mostly by adding a positive one low in the gap. So at the charges that hold that many holes the energy may be too high, and a stable charge or a level may be missing or wrong."], "on_the_method": {"known_error": "This sort of defect wasn't checked systematically, but donors' levels deeper than 0.1 eV were 0.3 eV from measured ones on average, and anion vacancies' 0.5 eV."}}, "run_times": {"this_property": ["Our DFT code, r²SCAN single point, 2 runs (10 atoms): 6 s (36 k-points) and 9 s (5×5×5 k-mesh) on 4 vCPUs (AMD EPYC).", "Our DFT code, r²SCAN single point with band energies (10 atoms, 81 k-points, bands at 66 k-points): 9 s on 16 vCPUs (AMD EPYC).", "Our DFT code, r²SCAN single point with band energies, 2 runs (10 atoms, 81 k-points): 10 s (bands at 22 k-points) and 10 s (bands at 21 k-points) on 4 vCPUs (AMD EPYC).", "Our DFT code, HSE06 single point with band energies (10 atoms, 4×4×4 k-mesh, bands at 1 k-point): 49 s on 16 vCPUs (AMD EPYC).", "Our DFT code, r²SCAN single point with band energies (10 atoms, 4×4×4 k-mesh, bands at 4 k-points): 7 s on 4 vCPUs (Intel Xeon Platinum 8488C).", "Our DFT code, r²SCAN DFPT permittivity and Born charges with their ground state (10 atoms, 3×3×3 k-mesh): 6.8 min on 4 vCPUs (Intel Xeon 6975P-C).", "Our DFT code, r²SCAN DFPT Γ-point phonons with their ground state (10 atoms, 3×3×3 k-mesh): 20 min on 4 vCPUs (AMD EPYC 9R45).", "pydefect, finite-size charge corrections, 30 runs: 2 to 3 s each on 4 vCPUs (AMD EPYC), summing to 73 s.", "Its runs, timed or not, include those on the perfect crystal, and the semilocal search for the defect's structures."]}}